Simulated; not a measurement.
{"formula": "RbLi3Ta4O12", "space_group": "Im-3", "property": "refractive index and optical absorption", "method": {"name": "r²SCAN by independent particles, moved to HSE06's gap, without excitons, local fields, phonons or spin–orbit coupling", "program": "dft", "known_error": "In our tests on 54 crystals with direct gaps over 1.2 eV, it missed the refractive index measured below the gap by 3% on average, while Abbe numbers were about a quarter too high, and absorption near the edge was often only half the measured."}, "notes": ["The onsets share the error of HSE06's gap. In our tests on 35 oxides of early transition metals to which it gave over 4 eV, HSE06's gap was always wider than the measured one, mostly an edge of absorption, by 1.0 eV on average.", "The remaining notes are on the crystal's structure and ground state.", "In a wide-gap oxide of Ti, V, Nb, Ta, Mo or W, the gap in r²SCAN is typically 0 to 15% below the measured edge of absorption, by our tests."], "caution": "Some of these results are doubtful; see the notes after them.", "values": {"refractive_index_at_long_wavelengths": 2.15, "electronic_permittivity": 4.6, "refractive_index_at_589_nm": 2.21, "abbe_number": 24, "onset_of_direct_absorption_at_1_per_μm_eV": 4.52, "onset_above_band_gap_eV": 0.09, "onset_of_direct_absorption_at_10_per_μm_eV": 4.64, "direct_absorption_at_589_nm_per_μm": 0, "efficiency_of_an_ideal_solar_cell_0.5_μm_thick_by_direct_absorption_percent": 0.0}, "structure": {"cell": {"a": 7.659}, "sites": [["Rb", "2a", 0, 0, 0], ["Li", "6b", 0, 0.5, 0.5], ["Ta", "8c", 0.25, 0.25, 0.25], ["O", "24g", 0, 0.1977, 0.2993]], "relaxed_in": "r²SCAN", "starting_structure": "a calculated one from the Alexandria database"}, "ground_state": {"method": "r²SCAN", "program": "dft", "energy_above_hull_meV_per_atom": 59, "magnetic_order": "none"}, "notes_on_the_results": {"notes": ["Every transition is moved up by 0.99 eV, which makes the least direct gap 4.51 eV, as in HSE06. The band gap in HSE06 is 4.43 eV, and without phonons nothing is absorbed between the two.", "The transition across r²SCAN's least direct gap, at Γ, is allowed: its Kane energy 2|p|²/m is 1.66 eV, as a mean over polarisations. Several states lie at each end, and the Kane energy is summed over those at one end.", "Up to 12 eV, the mean ε₂, smoothed by 0.1 eV, has peaks of 7.2 at 7.4 eV and 3.7 at 10.3 eV.", "Spin–orbit coupling, which is left out, narrows the least direct gap by 0.18 eV, and may move the onsets by as much."]}, "run_times": {"this_property": ["HSE06 single point with band energies (20 atoms, 3×3×3 k-mesh, bands at 5 k-points): 31 s on 16 vCPUs (Intel Xeon).", "r²SCAN single point with independent-particle optics (20 atoms, 5×5×5 k-mesh, 144 bands, k·p interpolation between the k-points): 46 s on 4 vCPUs (Intel Xeon).", "r²SCAN single point with independent-particle optics (20 atoms, 5×5×5 k-mesh, 1 k-point for the optics, 53 empty bands): 12 s on 4 vCPUs (Intel Xeon).", "Together these used 12 vCPU-minutes."]}}